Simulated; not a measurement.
{"formula": "RbTlPdBr4", "space_group": "Pmmm", "property": "orbital make-up of the electronic states", "method": {"name": "r²SCAN+rVV10, with Löwdin's projections of the states", "program": "our DFT code", "known_error": "In our tests on 61 crystals, our DFT code and VASP agreed within 0.05 eV on a centre and 1 point on a share nine times in ten, but another choice of orbitals often changes a share by 10 to 60% of itself, and typically moves a centre by 0.1 eV, or by 0.3 for an early metal's d and 0.7 for a metal's p."}, "notes": ["Our DFT code projects the states on free atoms' orbitals, made orthogonal by Löwdin's method, and our own script averages over energy, so counts and shares are approximate.", "A shell's centre is the mean energy of the middle 80% of its filled states, over all its element's atoms, and its marks are the means around their 10% and 90% points. Its count includes its share of the bonds, so a formally empty shell has one too.", "Energies are from the valence-band top, and states are counted down to −12 eV, or −17 for Rb 4p, Tl 6s, Tl 6p and Br 4p. A shell may have gaps between its marks, so its centre is a mean and needn't be a level. Weight in a distant band can pull a mark far out, and the centre too.", "The shares of the highest filled and the lowest empty state are means over any states that are degenerate with them. Those within 0.3 eV can differ, since a flatter band nearby can outweigh that state.", "The rest of the states lies in shells that aren't named, such as most elements' outer s, or in no orbital, as between the atoms. Most metals' empty p shells aren't projected on, so their neighbours' counts and shares take in part of that weight.", "These states are calculated without spin–orbit coupling, which would split Br 4p, Rb 4p and Tl 6p.", "The remaining notes are on the crystal's structure and ground state.", "In our tests on compounds of Rh, Ir, Pd, Pt or Au with oxygen or a halogen, the gap in r²SCAN+rVV10 was typically 30 to 50% narrower than HSE06's, which may itself be too wide."], "values": {"filled_shells": {"Rb 4p": {"electrons_per_atom": 6.0, "centre_eV": -9.64, "lower_mark_eV": -9.7, "upper_mark_eV": -9.6}, "Tl 6s": {"electrons_per_atom": 2.0, "centre_eV": -3.43, "lower_mark_eV": -4.8, "upper_mark_eV": -0.5}, "Tl 6p": {"electrons_per_atom": 0.8, "centre_eV": null, "lower_mark_eV": null, "upper_mark_eV": -0.8}, "Pd 4d": {"electrons_per_atom": 8.9, "centre_eV": -1.6, "lower_mark_eV": -3.9, "upper_mark_eV": -0.3}, "Br 4p": {"electrons_per_atom": 5.4, "centre_eV": -2.03, "lower_mark_eV": -4.0, "upper_mark_eV": -0.5}}, "shares_within_0.3_eV_of_the_valence_band_top_percent": {"Br 4p": 49, "Pd 4d": 43, "Tl 6s": 7, "the rest": 1}, "shares_within_0.3_eV_of_the_conduction_band_bottom_percent": {"Br 4p": 48, "Pd 4d": 43, "Tl 6p": 3, "the rest": 6}, "shares_of_the_highest_filled_state_percent": {"Br 4p": 59, "Pd 4d": 27, "Tl 6s": 14}, "shares_of_the_lowest_empty_state_percent": {"Pd 4d": 44, "Br 4p": 44, "Tl 6p": 5, "the rest": 8}}, "structure": {"cell": {"a": 4.358, "b": 7.386, "c": 7.533}, "sites": [["Rb", "1a", 0, 0, 0], ["Tl", "1g", 0, 0.5, 0.5], ["Pd", "1d", 0.5, 0, 0.5], ["Br", "4v", 0.5, 0.236, 0.2704]], "relaxed_in": "r²SCAN+rVV10", "starting_structure": "a calculated one from the Open Quantum Materials Database"}, "ground_state": {"method": "r²SCAN+rVV10", "program": "our DFT code", "energy_above_hull_meV_per_atom": 15, "magnetic_order": "none"}, "notes_on_the_results": {"notes": ["Part of Tl 6p lies far down, among the s bands, which pull its lower mark down to −14.4 eV, and can pull its centre too, which comes out at −4.32 eV, so neither is given as a value.", "The highest energy at which Rb 4p holds most of the states is −9.55 eV, and the next band begins 4.50 eV above that."]}, "run_times": {"this_property": ["Our DFT code, r²SCAN+rVV10 single point with density of states (7 atoms, 96 k-points, 832-point k-mesh for the density of states): 20 s on 16 vCPUs (Intel Xeon)."]}}